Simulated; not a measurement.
{"formula": "Fe3AlGe", "space_group": "R-3m", "property": "electric field gradients and quadrupole couplings", "method": {"name": "r²SCAN", "program": "dft", "known_error": "In our tests on 74 crystals, none a known magnet or with a U, 83 quadrupole couplings lay typically 10% from the measured ones, but small ones can be far off, and in four salts with nearly degenerate d orbitals Fe's Mössbauer splittings were mostly 1.6 to 3 times too large."}, "notes": ["The gradients are for atoms at rest. Vzz is the tensor's principal value of largest size. A coupling is the size of eQVzz/h, for the isotope's tabulated quadrupole moment Q (Stone, IAEA, INDC(NDS)-0833, 2021).", "The gradients are those of the magnetic state, whose order, uneven filling of the orbitals or slight distortion can give a site a gradient or an asymmetry that the structure's symmetry forbids. Where it makes a site's atoms differ, the largest is given. An NQR line leaves out the hyperfine field of that order, which would split it.", "The remaining notes are on the crystal's structure and ground state.", "r²SCAN puts the magnetic metals Cr, Fe and Co too low in energy beside many of their compounds, so one that has been made can seem unstable, most of all where that element is among its competing phases.", "r²SCAN can give a metal moments that are too large, or that the real one lacks, and can choose the wrong order."], "caution": "Some of these results are doubtful; see the notes after them.", "structure": {"cell": {"a": 5.037, "c": 18.687}, "sites": [["Fe", "18h", 0.1659, 0.8341, 0.4417], ["Al", "6c", 0, 0, 0.1086], ["Ge", "6c", 0, 0, 0.3317]], "relaxed_in": "r²SCAN", "starting_structure": "a calculated one from the Alexandria database"}, "values": {"sites": {"Fe": {"Vzz_1e21_V_per_m2": -3.51, "asymmetry": 0.09}, "Al": {"Vzz_1e21_V_per_m2": 3.61, "asymmetry": 0.0, "Vzz_axis": "along c", "isotope": "27Al", "quadrupole_coupling_size_MHz": 12.8, "highest_NQR_line_MHz": 3.84}, "Ge": {"Vzz_1e21_V_per_m2": -17.3, "asymmetry": 0.0, "isotope": "73Ge", "quadrupole_coupling_size_MHz": 81.9, "highest_NQR_line_MHz": 13.6}}}, "ground_state": {"method": "r²SCAN", "program": "dft", "energy_above_hull_meV_per_atom": 86, "magnetic_order": "antiferromagnetic"}, "notes_on_the_results": {"notes": ["By Löwdin's projections, Al's p orbital along the axis of Vzz holds 0.67 electrons, and the two across it 0.89 each on average. These counts move charge from anions to cations, so they compare only between sites with like neighbours, and to about 0.03 electron. In our tests such counts followed large changes of a gradient, but not always those of about 10%.", "At Fe and Ge, a coarser mesh of k-points may change the gradient by up to a quarter, or by 0.04 × 10²¹ V/m² where it is small."]}, "run_times": {"this_property": ["r²SCAN single point with electric field gradients, 2 runs (20 atoms, spin-polarised): 27 s (432 k-points) and 38 s (784 k-points) on 16 vCPUs (AMD EPYC).", "r²SCAN single point (20 atoms, 400 k-points, spin-polarised): 32 s on 16 vCPUs (AMD EPYC).", "Together these used 26 vCPU-minutes."]}}